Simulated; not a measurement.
{"formula": "K2ScIO6", "space_group": "R-3m", "property": "refractive index and optical absorption", "method": {"name": "r²SCAN by independent particles, moved to HSE06's gap, without excitons, local fields, phonons or spin–orbit coupling", "program": "dft", "known_error": "In our tests on 54 crystals with direct gaps over 1.2 eV, it missed the refractive index measured below the gap by 3% on average, while Abbe numbers were about a quarter too high, and absorption near the edge was often only half the measured."}, "notes": ["If p, d or f levels of I form a band edge, spin–orbit coupling mixes them, which can brighten a weak or forbidden transition, though not one that parity forbids.", "The onsets share the error of HSE06's gap. In our tests on 150 semiconductors to which it gave 1 to 4 eV, HSE06 missed the measured gap by 0.3 eV on average, and was up to about 1 eV too narrow in ionic ones.", "The remaining notes are on the crystal's structure and ground state.", "The gap in r²SCAN is typically 20 to 30% too narrow, by our tests."], "caution": "The crystal's structure or ground state is in some doubt; see the notes after the results.", "values": {"refractive_index_at_long_wavelengths": 1.8, "electronic_permittivity": 3.24, "refractive_index_at_589_nm": 1.83, "refractive_index_at_589_nm_by_polarisation": {"across c": 1.81, "along c": 1.87}, "birefringence_at_long_wavelengths": 0.052, "birefringence_at_589_nm": 0.058, "abbe_number": 39, "onset_of_direct_absorption_at_1_per_μm_eV": 4.56, "onset_above_band_gap_eV": 0.66, "onset_of_direct_absorption_at_10_per_μm_eV": 4.93, "direct_absorption_at_589_nm_per_μm": 0, "efficiency_of_an_ideal_solar_cell_0.5_μm_thick_by_direct_absorption_percent": 0.0}, "structure": {"cell": {"a": 5.845, "c": 28.657}, "sites": [["K", "6c", 0, 0, 0.1323], ["K", "6c", 0, 0, 0.2733], ["Sc", "6c", 0, 0, 0.4022], ["I", "3a", 0, 0, 0], ["I", "3b", 0, 0, 0.5], ["O", "18h", 0.1455, 0.8545, 0.4592], ["O", "18h", 0.1522, 0.8478, 0.0374]], "relaxed_in": "r²SCAN", "starting_structure": "a calculated one from the Alexandria database"}, "ground_state": {"method": "r²SCAN", "program": "dft", "energy_above_hull_meV_per_atom": 30, "magnetic_order": "none"}, "notes_on_the_results": {"notes": ["Every transition is moved up by 1.20 eV, which makes the least direct gap 3.90 eV, as in HSE06. That is also its band gap.", "The transition across r²SCAN's least direct gap, at Γ, is forbidden or nearly so: its Kane energy 2|p|²/m is under 0.01 eV. The first transition at that point whose mean Kane energy is 1 eV or more lies 1.70 eV higher.", "Direct absorption that is under 1 per μm, but can still matter in a thick piece, begins at the least direct gap of 3.90 eV.", "The polarisations' onsets lie close together: their spread, from where one reaches 1 per μm to where all do, is 0.03 eV.", "Up to 11 eV, the mean ε₂, smoothed by 0.1 eV, has 5 peaks, of which the lowest in energy and the most prominent are 0.70 at 4.9 eV, 2.5 at 7.1 eV, 2.8 at 8.3 eV and 10 at 10.9 eV.", "The remaining notes are on the crystal's structure and ground state.", "The crystal lies 30 meV per atom above another structure of this formula, one from our own calculations in space group Fm-3m."]}, "run_times": {"this_property": ["HSE06 single point (20 atoms, 32 k-points): 24 s on 16 vCPUs (Intel Xeon).", "r²SCAN single point with independent-particle optics (20 atoms, 64 k-points, 153 bands, k·p interpolation between the k-points): 71 s on 4 vCPUs (Intel Xeon).", "r²SCAN single point with independent-particle optics (20 atoms, 64 k-points, 1 k-point for the optics, 42 empty bands): 24 s on 4 vCPUs (Intel Xeon).", "Together these used 13 vCPU-minutes."]}}